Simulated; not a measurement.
{"formula": "CaTiO3", "space_group": "Cmcm", "property": "dielectric response", "method": {"name": "r²SCAN perturbation theory, at 0 K", "program": "dft"}, "notes": ["The indices and the reflectance, at normal incidence, hold well below the gap and above the vibrations, and the polarisability is by Clausius and Mossotti's relation. A single permittivity is a mean over directions, and the single index and the reflectance follow from the mean electronic permittivity. The principal indices are listed lowest first, and the birefringence is their spread.", "Tensors have x along a and y in the plane of a and b, and a Born tensor is that of the atom at its site's listed position, with a row for each direction of the field. An element's sites are numbered in the structure's order.", "The listed frequencies are harmonic, at Γ and transverse, with each degenerate set given once, and a negative one is imaginary. Stability away from Γ wasn't calculated.", "The remaining notes are on the crystal's structure and ground state.", "A real form can lie above another if it is made at high pressure or temperature. DFT can also misrank two forms, as r²SCAN puts rutile above anatase, and hcp Co above bcc.", "The gap in r²SCAN is typically 20 to 30% too narrow, by our tests."], "values": {"static_permittivity": null, "electronic_permittivity": 5.64, "ionic_permittivity": null, "refractive_index": 2.38, "principal_refractive_indices": [2.371, 2.372, 2.383], "birefringence": 0.011, "reflectance_below_the_gap": 0.166, "electronic_polarisability_Å3_per_formula_unit": 8.11, "static_permittivity_tensor": null, "electronic_permittivity_tensor": [[5.63, 0, 0], [0, 5.68, 0], [0, 0, 5.62]], "born_charges_e": [{"site": "Ca1", "mean": 2.47, "tensor": [[2.56, 0, 0], [0, 2.31, 0], [0, 0, 2.54]]}, {"site": "Ca2", "mean": 2.47, "tensor": [[2.22, 0, 0], [0, 2.76, 0], [0, 0, 2.42]]}, {"site": "Ti", "mean": 6.9, "tensor": [[6.85, -0.52, -0.54], [0.61, 6.94, 0], [0.62, -0.04, 6.9]]}, {"site": "O1", "mean": -3.13, "tensor": [[-1.93, 0, 0], [0, -5.5, -0.04], [0, 0.01, -1.96]]}, {"site": "O2", "mean": -3.11, "tensor": [[-5.38, 0, 0], [0, -2.01, -0.09], [0, -0.11, -1.96]]}, {"site": "O3", "mean": -3.12, "tensor": [[-1.93, -0.12, 0], [0.04, -1.96, 0], [0, 0, -5.46]]}], "infrared_active_frequencies_cm-1": [-82, -53, 59, 105, 135, 151, 159, 163, 180, 204, 230, 237, 280, 285, 296, 304, 333, 373, 432, 439, 492, 498, 510, 529, 543, 547, 567], "permittivity_that_each_adds": null, "other_optical_frequencies_cm-1": [-118, 91, 125, 126, 136, 165, 172, 186, 191, 192, 231, 246, 292, 339, 342, 343, 359, 436, 459, 461, 465, 465, 495, 496, 506, 512, 527, 768, 794, 831], "highest_polar_longitudinal_frequency_cm-1": 795}, "measured": ["Measured on CaTiO3 (Pnma): electronic permittivity 5.7 (single crystal, infrared reflectivity fit).", "Measured on CaTiO3 (Pnma): electronic permittivity 6 (square of refractive index).", "Measured on CaTiO3 (perovskite, Pnma): electronic permittivity 6.3.", "Measured on CaTiO3 (perovskite, Pnma): refractive index 2.34 (natural mineral).", "Measured on CaTiO3 (perovskite, orthorhombic, Pnma): size of the birefringence 0.002 (single crystal, at 589 nm).", "Measured on CaTiO3 (perovskite, Pnma): size of the birefringence 0.017 (at 589 nm)."], "structure": {"cell": {"a": 7.6, "b": 7.676, "c": 7.667}, "sites": [["Ca", "4c", 0, 0.0099, 0.25], ["Ca", "4c", 0, 0.5148, 0.25], ["Ti", "8d", 0.25, 0.25, 0], ["O", "8e", 0.2054, 0, 0], ["O", "8f", 0, 0.2918, 0.0439], ["O", "8g", 0.2048, 0.7449, 0.25]], "relaxed_in": "r²SCAN", "starting_structure": "a calculated one from the Materials Project"}, "ground_state": {"method": "r²SCAN", "program": "dft", "energy_above_hull_meV_per_atom": 12, "magnetic_order": "none"}, "notes_on_the_results": {"notes": ["The static permittivity is too unsure to count as a result. A vibration at Γ is imaginary, at 118i cm⁻¹, so in r²SCAN the crystal would distort, unless zero-point motion or heat holds it. The ions' response holds only at a minimum. Moving the atoms along the vibration at 118i cm⁻¹ would lower the space group to P2_1/m. From the electrons and the real vibrations alone, the static permittivity would be 19.9 along a, 36.3 along b and 575 along c, with a mean of 210.", "The lowest optical vibration's kinetic energy is 79% O and 21% Ca, and the highest one's 100% O.", "By site, the lowest vibration's kinetic energy is 40% O3, 39% O1 and 13% Ca2.", "The structure's symmetry forbids piezoelectricity.", "The remaining notes are on the crystal's structure and ground state.", "The crystal lies 12 meV per atom above another structure of this formula, a measured one (COD 1567488) in space group Pnma."], "on_the_method": {"known_error": "In our tests against measurements, in r²SCAN, electronic permittivities over 5, in transition metals' compounds, were typically 16% too high (12 crystals)."}}, "run_times": {"this_property": ["r²SCAN DFPT Γ-point phonons, permittivity and Born charges with their ground state (20 atoms, 72 k-points, 288-point k-mesh for the field's response in a reduced basis): 9.6 min on 16 vCPUs (Intel Xeon)."]}}